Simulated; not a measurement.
{"formula": "TiAgAuZn", "space_group": "F-43m", "property": "Bader charges", "method": {"name": "r²SCAN, with Bader's analysis of the density", "program": "our DFT code", "known_error": "In our tests on over 100 crystals, our DFT code's and VASP's mean charges of an element differed by 0.01 e in the median, and by about 0.3 e at most, in perchlorates, where our DFT code's match a calculation with all the electrons."}, "notes": ["A Bader charge is not an oxidation state: in a salt it's usually smaller, and in an alloy it also counts how the atoms share the space.", "Our own script averages the atoms' charges, and gives any maximum of the density on a bond between two like atoms of a non-metal or metalloid to those atoms.", "Electrons between the atoms, as in an electride, count as an atom's unless the density has a maximum there.", "The values leave out spin–orbit coupling."], "values": {"mean_charges_e": {"Ti": 1.49, "Ag": -0.52, "Au": -1.27, "Zn": 0.3}, "mean_basin_volumes_Å3": {"Ti": 10.4, "Ag": 18.3, "Au": 22.7, "Zn": 12.9}}, "structure": {"cell": {"a": 6.359}, "sites": [["Ti", "4a", 0, 0, 0], ["Ag", "4c", 0.25, 0.25, 0.25], ["Au", "4d", 0.75, 0.75, 0.75], ["Zn", "4b", 0.5, 0.5, 0.5]], "relaxed_in": "r²SCAN", "starting_structure": "a calculated one from the Alexandria database"}, "ground_state": {"method": "r²SCAN", "program": "our DFT code", "energy_above_hull_meV_per_atom": 88, "magnetic_order": "none"}, "run_times": {"this_property": ["Our DFT code, r²SCAN single point with Bader charges (4 atoms, 15×15×15 k-mesh): 30 s on 4 vCPUs (Intel Xeon)."]}}